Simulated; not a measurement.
{"formula": "KAt", "space_group": "Fm-3m", "property": "refractive index and optical absorption", "method": {"name": "r²SCAN+rVV10 by independent particles, moved to HSE06's gap, without excitons, local fields, phonons or spin–orbit coupling", "program": "dft", "known_error": "In our tests on 54 crystals with direct gaps over 1.2 eV, it missed the refractive index measured below the gap by 3% on average, while Abbe numbers were about a quarter too high, and absorption near the edge was often only half the measured."}, "notes": ["The onsets rest on HSE06's gap, which is too narrow in such halides, and leave out excitons, which lower a real edge and so take back part of that error. In our tests on five, that gap lay from 1.5 eV under the measured edge of absorption to 0.3 above it.", "The remaining notes are on the crystal's structure and ground state.", "Nearly all the compounds of At from which the hull is built are copies of like elements' compounds, so a missing competing phase is likelier than usual.", "Spin–orbit coupling, left out unless a result names it, is strong in At. In our r²SCAN tests it raised four astatides' formation energies by 0.2 eV per At atom, lowered KAtF₄'s by as much, and narrowed the astatides' gaps by up to 0.9 eV.", "The gap in r²SCAN+rVV10 is typically 20 to 30% too narrow, by our tests.", "With spin–orbit coupling a gap in r²SCAN+rVV10 is usually too narrow, so it needn't be nearer the real one than the gap without."], "caution": "Some of these results are doubtful; see the notes after them.", "structure": {"cell": {"a": 7.18}, "sites": [["K", "4a", 0, 0, 0], ["At", "4b", 0.5, 0.5, 0.5]], "relaxed_in": "r²SCAN+rVV10", "starting_structure": "a guess, made by putting other elements into another crystal's structure, with its cell estimated from like compounds, by learned potentials and a fit to DFT's volumes"}, "values": {"refractive_index_at_long_wavelengths": 1.82, "electronic_permittivity": 3.3, "refractive_index_at_589_nm": 1.87, "abbe_number": 20, "onset_of_direct_absorption_at_1_per_μm_eV": 3.95, "onset_above_band_gap_eV": 0.01, "onset_of_direct_absorption_at_10_per_μm_eV": 4.8, "direct_absorption_at_589_nm_per_μm": 0, "efficiency_of_an_ideal_solar_cell_0.5_μm_thick_by_direct_absorption_percent": 0.0}, "ground_state": {"method": "r²SCAN+rVV10", "program": "dft", "energy_above_hull_meV_per_atom": 0, "magnetic_order": "none"}, "notes_on_the_results": {"notes": ["Every transition is moved up by 0.37 eV, which makes the least direct gap 3.94 eV, as in HSE06. That is also its band gap.", "The transition across r²SCAN+rVV10's least direct gap, at Γ, is allowed: its Kane energy 2|p|²/m is 9.32 eV, as a mean over polarisations. That is summed over the 3 transitions within about 0.03 eV of the lowest.", "Up to 11 eV, the mean ε₂, smoothed by 0.1 eV, has peaks of 6.7 at 6.2 eV and 6.3 at 8.4 eV.", "Spin–orbit coupling, which is left out, narrows the least direct gap by 0.94 eV, and may move the onsets by as much. A solar cell's efficiency could be far from this one."]}, "run_times": {"this_property": ["HSE06 single point (2 atoms, 4×4×4 k-mesh): 6 s on 16 vCPUs (Intel Xeon).", "r²SCAN+rVV10 single point with independent-particle optics, 2 runs (2 atoms, 6×6×6 k-mesh): 5 s (1 k-point for the optics, 8 empty bands) and 12 s (16 empty bands, k·p interpolation between the k-points) on 4 vCPUs (Intel Xeon).", "Together these used 2.7 vCPU-minutes."]}}